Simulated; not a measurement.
{"material": "amorphous Ti₀.₆Mg₀.₄O₁.₆ on 4H-SiC", "family": "amorphous insulators on GaN and silicon carbide", "design": {"channel": "4H-SiC", "host": "Ti", "guest": "Mg", "share": 0.4, "nitrogen": 0}, "what": "one periodic stack of amorphous Ti₀.₆Mg₀.₄O₁.₆ and 4H-SiC(0001), with two interfaces", "formula": "Mg16Ti24C120H24O76Si120", "method": "Quenched from the melt with the learned potential PET-MAD, and partly relaxed in r²SCAN with the channel's inner planes held. The barriers use this stack's line-up, HSE06 edges for the channel, and dielectric-dependent PBE0 edges for the vibrating glass. The channel is two mirrored halves, whose backs are capped with hydrogen and face each other across a gap.", "check_against_measurements": {"summary": "Barriers for holes were compared with 18 photoemission values from three groups, mostly of simple oxides on GaN. A change of insulator within one group's values was 0.63 eV off, against 1.03 eV for predicting no change, but among the metal oxides alone it was hardly better than predicting no change. Barriers for electrons failed the same check (1.6 eV off, no better than no change), and oxynitrides, the interface's own dipole and the other properties are unchecked.", "properties": {"barrier for holes": {"bar": "missed, with an error in a change of 0.63 eV, where 0.5 was allowed and predicting no change gives 1.03", "least_change_taken_as_resolved": "0.65 eV"}}, "failed": {"barrier for electrons": "an error in a change of 1.63 eV, against a bar of 0.50 and 1.60 for predicting no change"}}, "known_limit": "Against 12 measured cases on GaN and SiC, ten of this method's conduction edges were within about 0.8 eV, as often high as low. MgO's was about 3 eV too low, and that of an oxide of Al and Ti 1.5 eV too high. So a change in the barrier for electrons between insulators was no better than predicting none.", "caveats": ["By our own rule, a cell is partly crystallised if its cations' strongest Bragg peak is over half a perfect crystal's. Glassy ones have 0.15 to 0.4 of it, and some lie between.", "The hybrid's gaps of these glasses can miss those of real films by about 2 eV either way. Silica's is 9.9 eV against a measured 8.9 (Afanas'ev and Stesmans, 2000), and MgO's barriers on GaN are 2.3 eV for holes and 0.1 for electrons, against a measured 1.2 and 2.8 (Supardan and colleagues, 2019)."], "quench_ps": 13.8, "partly_crystallised": false, "strongest_bragg_peak_of_the_cations": 0.314, "barriers_ev": {"electrons": -0.067, "holes": 2.112}, "r2scan_gap_at_one_k_point_ev": 1.743, "largest_force_left_ev_angstrom": 0.211, "structure_from_learned_potential": {"lattice_angstrom": [[9.228, 5.328, 0.0], [-9.228, 5.328, 0.0], [0.0, 0.0, 44.768]], "sites_fractional": [["Si", 0.0043, 0.5051, 0.6121], ["Si", 0.1705, 0.8388, 0.6116], ["Si", 0.0039, 0.0027, 0.613], ["Si", 0.1723, 0.339, 0.6124], ["Si", 0.338, 0.6698, 0.6121], ["Si", 0.3355, 0.1707, 0.6114], ["Si", 0.5031, 0.5034, 0.6116], ["Si", 0.6701, 0.8367, 0.6132], ["Si", 0.5003, 0.0013, 0.6119], ["Si", 0.6649, 0.3367, 0.6128], ["Si", 0.8388, 0.6725, 0.6123], ["Si", 0.8381, 0.1717, 0.6135], ["C", 0.1707, 0.6714, 0.5983], ["C", 0.3361, 0.0042, 0.5975], ["C", 0.168, 0.1691, 0.5982], ["C", 0.3374, 0.504, 0.5974], ["C", 0.5037, 0.837, 0.598], ["C", 0.5004, 0.3363, 0.5973], ["C", 0.6706, 0.6698, 0.5983], ["C", 0.8373, 0.004, 0.5991], ["C", 0.6691, 0.1699, 0.5993], ["C", 0.8352, 0.5028, 0.5989], ["C", 0.0034, 0.8371, 0.5977], ["C", 0.0034, 0.3376, 0.5986], ["Si", 0.1674, 0.6674, 0.5561], ["Si", 0.3337, 0.0006, 0.5557], ["Si", 0.1666, 0.1669, 0.5561], ["Si", 0.334, 0.5006, 0.5558], ["Si", 0.5007, 0.8338, 0.5561], ["Si", 0.4998, 0.3338, 0.5557], ["Si", 0.6672, 0.6672, 0.5562], ["Si", 0.834, 0.0008, 0.5566], ["Si", 0.6671, 0.1671, 0.5565], ["Si", 0.8334, 0.5004, 0.5563], ["Si", 0.0004, 0.8341, 0.5559], ["Si", 0.0004, 0.3339, 0.5563], ["C", 0.1667, 0.5, 0.542], ["C", 0.3333, 0.8333, 0.542], ["C", 0.1667, 1.0, 0.542], ["C", 0.3333, 0.3333, 0.542], ["C", 0.5, 0.6667, 0.542], ["C", 0.5, 0.1667, 0.542], ["C", 0.6667, 0.5, 0.542], ["C", 0.8333, 0.8333, 0.542], ["C", 0.6667, 1.0, 0.542], ["C", 0.8333, 0.3333, 0.542], ["C", 0.0, 0.6667, 0.542], ["C", 0.0, 0.1667, 0.542], ["Si", 0.1667, 0.5, 0.4997], ["Si", 0.3333, 0.8333, 0.4997], ["Si", 0.1667, 1.0, 0.4997], ["Si", 0.3333, 0.3333, 0.4997], ["Si", 0.5, 0.6667, 0.4997], ["Si", 0.5, 0.1667, 0.4997], ["Si", 0.6667, 0.5, 0.4997], ["Si", 0.8333, 0.8333, 0.4997], ["Si", 0.6667, 1.0, 0.4997], ["Si", 0.8333, 0.3333, 0.4997], ["Si", 0.0, 0.6667, 0.4997], ["Si", 0.0, 0.1667, 0.4997], ["C", 0.1667, 0.6667, 0.4856], ["C", 0.3333, 0.0, 0.4856], ["C", 0.1667, 0.1667, 0.4856], ["C", 0.3333, 0.5, 0.4856], ["C", 0.5, 0.8333, 0.4856], ["C", 0.5, 0.3333, 0.4856], ["C", 0.6667, 0.6667, 0.4856], ["C", 0.8333, 0.0, 0.4856], ["C", 0.6667, 0.1667, 0.4856], ["C", 0.8333, 0.5, 0.4856], ["C", 0.0, 0.8333, 0.4856], ["C", 0.0, 0.3333, 0.4856], ["Si", 0.1667, 0.6667, 0.4434], ["Si", 0.3333, 0.0, 0.4434], ["Si", 0.1667, 0.1667, 0.4434], ["Si", 0.3333, 0.5, 0.4434], ["Si", 0.5, 0.8333, 0.4434], ["Si", 0.5, 0.3333, 0.4434], ["Si", 0.6667, 0.6667, 0.4434], ["Si", 0.8333, 0.0, 0.4434], ["Si", 0.6667, 0.1667, 0.4434], ["Si", 0.8333, 0.5, 0.4434], ["Si", 0.0, 0.8333, 0.4434], ["Si", 0.0, 0.3333, 0.4434], ["C", 1.0, 0.5, 0.4295], ["C", 0.1667, 0.8333, 0.4295], ["C", 0.0, 0.0, 0.4295], ["C", 0.1667, 0.3333, 0.4295], ["C", 0.3333, 0.6667, 0.4295], ["C", 0.3333, 0.1667, 0.4295], ["C", 0.5, 0.5, 0.4295], ["C", 0.6667, 0.8333, 0.4295], ["C", 0.5, 1.0, 0.4295], ["C", 0.6667, 0.3333, 0.4295], ["C", 0.8333, 0.6667, 0.4295], ["C", 0.8333, 0.1667, 0.4295], ["Si", 1.0, 0.5, 0.3872], ["Si", 0.1667, 0.8333, 0.3872], ["Si", 0.0, 0.0, 0.3872], ["Si", 0.1667, 0.3333, 0.3872], ["Si", 0.3333, 0.6667, 0.3872], ["Si", 0.3333, 0.1667, 0.3872], ["Si", 0.5, 0.5, 0.3872], ["Si", 0.6667, 0.8333, 0.3872], ["Si", 0.5, 1.0, 0.3872], ["Si", 0.6667, 0.3333, 0.3872], ["Si", 0.8333, 0.6667, 0.3872], ["Si", 0.8333, 0.1667, 0.3872], ["C", 0.1667, 0.6667, 0.3731], ["C", 0.3333, 0.0, 0.3731], ["C", 0.1667, 0.1667, 0.3731], ["C", 0.3333, 0.5, 0.3731], ["C", 0.5, 0.8333, 0.3731], ["C", 0.5, 0.3333, 0.3731], ["C", 0.6667, 0.6667, 0.3731], ["C", 0.8333, 0.0, 0.3731], ["C", 0.6667, 0.1667, 0.3731], ["C", 0.8333, 0.5, 0.3731], ["C", 0.0, 0.8333, 0.3731], ["C", 0.0, 0.3333, 0.3731], ["H", 0.1667, 0.6667, 0.3492], ["H", 0.3333, 0.0, 0.3492], ["H", 0.1667, 0.1667, 0.3492], ["H", 0.3333, 0.5, 0.3492], ["H", 0.5, 0.8333, 0.3492], ["H", 0.5, 0.3333, 0.3492], ["H", 0.6667, 0.6667, 0.3492], ["H", 0.8333, 0.0, 0.3492], ["H", 0.6667, 0.1667, 0.3492], ["H", 0.8333, 0.5, 0.3492], ["H", 0.0, 0.8333, 0.3492], ["H", 0.0, 0.3333, 0.3492], ["Si", 0.9969, 0.5016, 0.9988], ["Si", 0.1656, 0.8375, 0.9993], ["Si", 0.9979, 0.9987, 0.9999], ["Si", 0.1663, 0.3346, 0.001], ["Si", 0.3342, 0.6668, 0.0004], ["Si", 0.3267, 0.1652, 0.9998], ["Si", 0.4965, 0.5013, 0.0008], ["Si", 0.6675, 0.8353, 0.9994], ["Si", 0.4996, 0.0006, 0.9987], ["Si", 0.6582, 0.3281, 0.0008], ["Si", 0.8285, 0.6625, 0.999], ["Si", 0.8331, 0.1692, 0.9995], ["C", 0.166, 0.6688, 0.0127], ["C", 0.3328, 0.001, 0.0135], ["C", 0.1624, 0.1658, 0.0144], ["C", 0.3318, 0.501, 0.015], ["C", 0.5001, 0.8341, 0.0135], ["C", 0.4944, 0.3328, 0.0139], ["C", 0.6654, 0.6675, 0.0137], ["C", 0.8327, 0.0013, 0.0135], ["C", 0.6648, 0.1655, 0.0141], ["C", 0.8289, 0.4971, 0.0136], ["C", 0.9966, 0.8309, 0.0134], ["C", 0.9995, 0.3362, 0.0134], ["Si", 0.1665, 0.6672, 0.0557], ["Si", 0.3334, 0.0001, 0.0559], ["Si", 0.1658, 0.1663, 0.0564], ["Si", 0.3332, 0.5004, 0.0568], ["Si", 0.5002, 0.8337, 0.056], ["Si", 0.4989, 0.3331, 0.0562], ["Si", 0.6667, 0.667, 0.0561], ["Si", 0.8332, 0.0002, 0.056], ["Si", 0.6663, 0.1662, 0.0561], ["Si", 0.8327, 0.4995, 0.0559], ["Si", 0.9993, 0.8327, 0.0559], ["Si", 0.9997, 0.334, 0.056], ["C", 0.1667, 0.5, 0.0702], ["C", 0.3333, 0.8333, 0.0702], ["C", 0.1667, 1.0, 0.0702], ["C", 0.3333, 0.3333, 0.0702], ["C", 0.5, 0.6667, 0.0702], ["C", 0.5, 0.1667, 0.0702], ["C", 0.6667, 0.5, 0.0702], ["C", 0.8333, 0.8333, 0.0702], ["C", 0.6667, 1.0, 0.0702], ["C", 0.8333, 0.3333, 0.0702], ["C", 0.0, 0.6667, 0.0702], ["C", 0.0, 0.1667, 0.0702], ["Si", 0.1667, 0.5, 0.1125], ["Si", 0.3333, 0.8333, 0.1125], ["Si", 0.1667, 1.0, 0.1125], ["Si", 0.3333, 0.3333, 0.1125], ["Si", 0.5, 0.6667, 0.1125], ["Si", 0.5, 0.1667, 0.1125], ["Si", 0.6667, 0.5, 0.1125], ["Si", 0.8333, 0.8333, 0.1125], ["Si", 0.6667, 1.0, 0.1125], ["Si", 0.8333, 0.3333, 0.1125], ["Si", 0.0, 0.6667, 0.1125], ["Si", 0.0, 0.1667, 0.1125], ["C", 0.1667, 0.6667, 0.1266], ["C", 0.3333, 0.0, 0.1266], ["C", 0.1667, 0.1667, 0.1266], ["C", 0.3333, 0.5, 0.1266], ["C", 0.5, 0.8333, 0.1266], ["C", 0.5, 0.3333, 0.1266], ["C", 0.6667, 0.6667, 0.1266], ["C", 0.8333, 0.0, 0.1266], ["C", 0.6667, 0.1667, 0.1266], ["C", 0.8333, 0.5, 0.1266], ["C", 0.0, 0.8333, 0.1266], ["C", 0.0, 0.3333, 0.1266], ["Si", 0.1667, 0.6667, 0.1687], ["Si", 0.3333, 0.0, 0.1687], ["Si", 0.1667, 0.1667, 0.1687], ["Si", 0.3333, 0.5, 0.1687], ["Si", 0.5, 0.8333, 0.1687], ["Si", 0.5, 0.3333, 0.1687], ["Si", 0.6667, 0.6667, 0.1687], ["Si", 0.8333, 0.0, 0.1687], ["Si", 0.6667, 0.1667, 0.1687], ["Si", 0.8333, 0.5, 0.1687], ["Si", 0.0, 0.8333, 0.1687], ["Si", 0.0, 0.3333, 0.1687], ["C", 1.0, 0.5, 0.1827], ["C", 0.1667, 0.8333, 0.1827], ["C", 0.0, 0.0, 0.1827], ["C", 0.1667, 0.3333, 0.1827], ["C", 0.3333, 0.6667, 0.1827], ["C", 0.3333, 0.1667, 0.1827], ["C", 0.5, 0.5, 0.1827], ["C", 0.6667, 0.8333, 0.1827], ["C", 0.5, 1.0, 0.1827], ["C", 0.6667, 0.3333, 0.1827], ["C", 0.8333, 0.6667, 0.1827], ["C", 0.8333, 0.1667, 0.1827], ["Si", 1.0, 0.5, 0.225], ["Si", 0.1667, 0.8333, 0.225], ["Si", 0.0, 0.0, 0.225], ["Si", 0.1667, 0.3333, 0.225], ["Si", 0.3333, 0.6667, 0.225], ["Si", 0.3333, 0.1667, 0.225], ["Si", 0.5, 0.5, 0.225], ["Si", 0.6667, 0.8333, 0.225], ["Si", 0.5, 1.0, 0.225], ["Si", 0.6667, 0.3333, 0.225], ["Si", 0.8333, 0.6667, 0.225], ["Si", 0.8333, 0.1667, 0.225], ["C", 0.1667, 0.6667, 0.2391], ["C", 0.3333, 0.0, 0.2391], ["C", 0.1667, 0.1667, 0.2391], ["C", 0.3333, 0.5, 0.2391], ["C", 0.5, 0.8333, 0.2391], ["C", 0.5, 0.3333, 0.2391], ["C", 0.6667, 0.6667, 0.2391], ["C", 0.8333, 0.0, 0.2391], ["C", 0.6667, 0.1667, 0.2391], ["C", 0.8333, 0.5, 0.2391], ["C", 0.0, 0.8333, 0.2391], ["C", 0.0, 0.3333, 0.2391], ["H", 0.1667, 0.6667, 0.263], ["H", 0.3333, 0.0, 0.263], ["H", 0.1667, 0.1667, 0.263], ["H", 0.3333, 0.5, 0.263], ["H", 0.5, 0.8333, 0.263], ["H", 0.5, 0.3333, 0.263], ["H", 0.6667, 0.6667, 0.263], ["H", 0.8333, 0.0, 0.263], ["H", 0.6667, 0.1667, 0.263], ["H", 0.8333, 0.5, 0.263], ["H", 0.0, 0.8333, 0.263], ["H", 0.0, 0.3333, 0.263], ["Mg", 0.1583, 0.1841, 0.676], ["Ti", 0.8692, 0.7541, 0.742], ["Ti", 0.8808, 0.2105, 0.8169], ["O", 0.0547, 0.8883, 0.7487], ["Mg", 0.5141, 0.8452, 0.9375], ["O", 0.7983, 0.8387, 0.7639], ["Ti", 0.2231, 0.0458, 0.8268], ["Ti", 0.3663, 0.9658, 0.8831], ["Mg", 0.0066, 0.0362, 0.7703], ["O", 0.1737, 0.594, 0.8571], ["O", 0.9994, 0.9933, 0.963], ["O", 0.1766, 0.9945, 0.6949], ["O", 0.8474, 0.1807, 0.6498], ["O", 0.9043, 0.611, 0.8639], ["O", 0.5601, 0.3921, 0.8627], ["O", 0.2426, 0.6115, 0.7991], ["Ti", 0.5156, 0.348, 0.6773], ["O", 0.6804, 0.0008, 0.913], ["O", 0.0201, 0.2119, 0.705], ["O", 0.5086, 0.0002, 0.9622], ["O", 0.0329, 0.8595, 0.9097], ["O", 0.6691, 0.8327, 0.6491], ["O", 0.3393, 0.1707, 0.6484], ["O", 0.5029, 0.6706, 0.6937], ["Ti", 0.212, 0.8776, 0.7313], ["O", 0.0357, 0.242, 0.8427], ["Ti", 0.9865, 0.5426, 0.8411], ["O", 0.2011, 0.1414, 0.8587], ["Ti", 0.1683, 0.3793, 0.7331], ["O", 0.5216, 0.8852, 0.7567], ["O", 0.9388, 0.4085, 0.8033], ["O", 0.0532, 0.7136, 0.7006], ["O", 0.4895, 0.5093, 0.9638], ["Ti", 0.3527, 0.5255, 0.6762], ["Ti", 0.7009, 0.4008, 0.7364], ["O", 0.1628, 0.8443, 0.962], ["Mg", 0.6636, 0.9693, 0.8686], ["O", 0.4499, 0.8065, 0.8609], ["Ti", 0.0083, 0.8411, 0.675], ["O", 0.5299, 0.3741, 0.7548], ["O", 0.1891, 0.3462, 0.648], ["Mg", 0.5423, 0.0482, 0.731], ["O", 0.4614, 0.6485, 0.9116], ["Mg", 0.6885, 0.9307, 0.7859], ["O", 0.0662, 0.9795, 0.8077], ["O", 0.6732, 0.8367, 0.9622], ["O", 0.8566, 0.8005, 0.7019], ["Mg", 0.1702, 0.674, 0.9436], ["O", 0.867, 0.3789, 0.7002], ["O", 0.3115, 0.8004, 0.9101], ["Mg", 0.4629, 0.2567, 0.9349], ["Mg", 0.6603, 0.6673, 0.9423], ["Mg", 0.8745, 0.7605, 0.8804], ["O", 0.5499, 0.1046, 0.8714], ["Mg", 0.6758, 0.1553, 0.9386], ["O", 0.2073, 0.7288, 0.753], ["Ti", 0.3587, 0.2244, 0.7645], ["O", 0.9936, 0.5165, 0.9622], ["O", 0.0129, 0.5196, 0.6485], ["O", 0.514, 0.7371, 0.8018], ["O", 0.1859, 0.5076, 0.6977], ["O", 0.8933, 0.1243, 0.7839], ["Mg", 0.6805, 0.6798, 0.6751], ["O", 0.657, 0.4838, 0.7007], ["Ti", 0.1413, 0.9854, 0.9356], ["Ti", 0.0338, 0.5377, 0.6881], ["O", 0.8103, 0.6443, 0.9624], ["Ti", 0.5137, 0.5076, 0.8842], ["O", 0.8644, 0.5692, 0.7539], ["Ti", 0.3761, 0.7032, 0.7656], ["O", 0.4826, 0.1794, 0.6962], ["O", 0.0389, 0.1261, 0.9112], ["O", 0.7151, 0.0504, 0.8273], ["Ti", 0.3171, 0.4762, 0.9383], ["O", 0.3376, 0.6635, 0.9631], ["O", 0.1931, 0.2269, 0.7543], ["O", 0.8315, 0.3373, 0.8528], ["O", 0.3391, 0.2259, 0.8064], ["O", 0.8347, 0.1711, 0.9632], ["O", 0.8528, 0.9307, 0.8678], ["O", 0.6845, 0.2397, 0.7467], ["O", 0.3456, 0.0504, 0.7518], ["Ti", 0.6702, 0.3045, 0.8719], ["O", 0.6427, 0.3152, 0.9641], ["Ti", 0.8475, 0.1936, 0.6908], ["O", 0.3628, 0.9004, 0.7034], ["Mg", 0.8601, 0.0344, 0.9376], ["O", 0.1734, 0.8553, 0.6482], ["O", 0.3945, 0.3802, 0.913], ["Ti", 0.0312, 0.5646, 0.7777], ["O", 0.1866, 0.3506, 0.9646], ["O", 0.6439, 0.3416, 0.6484], ["O", 0.0171, 1.0, 0.65], ["O", 0.6799, 0.0401, 0.7006], ["O", 0.3477, 0.6664, 0.6482], ["Mg", 0.2549, 0.3232, 0.8355], ["Ti", 0.3034, 0.6475, 0.8888], ["O", 0.6896, 0.6276, 0.9007], ["Ti", 0.3774, 0.6708, 0.8294], ["O", 0.1858, 0.5101, 0.9163], ["Mg", 0.5344, 0.8609, 0.6761], ["O", 0.3264, 0.0674, 0.9108], ["O", 0.4807, 0.9886, 0.6485], ["O", 0.6969, 0.3257, 0.9119], ["O", 0.2605, 0.9218, 0.8501], ["O", 0.0547, 0.4243, 0.7513], ["O", 0.0318, 0.671, 0.8084], ["O", 0.5077, 0.5048, 0.6488], ["O", 0.3838, 0.5219, 0.8534], ["Mg", 0.811, 0.4778, 0.9433], ["O", 0.3444, 0.3567, 0.6938], ["Ti", 0.0176, 0.1005, 0.8725], ["Ti", 0.351, 0.0186, 0.6741], ["O", 0.3442, 0.5421, 0.7467], ["O", 0.3095, 0.156, 0.9637], ["O", 0.8543, 0.6956, 0.6489]]}, "structure_after_r2scan": {"lattice_angstrom": [[9.228, 5.328, 0.0], [-9.228, 5.328, 0.0], [0.0, 0.0, 44.768]], "sites_fractional": [["Si", 0.0026, 0.5022, 0.6121], ["Si", 0.1696, 0.8362, 0.6114], ["Si", 0.0027, 0.0005, 0.6125], ["Si", 0.1713, 0.3372, 0.6123], ["Si", 0.3366, 0.6673, 0.6123], ["Si", 0.3347, 0.1684, 0.6115], ["Si", 0.5021, 0.5012, 0.6116], ["Si", 0.6688, 0.8346, 0.613], ["Si", 0.4992, 0.9994, 0.6118], ["Si", 0.6644, 0.3351, 0.6129], ["Si", 0.8378, 0.6703, 0.6118], ["Si", 0.8367, 0.1692, 0.6132], ["C", 0.1694, 0.6687, 0.5986], ["C", 0.3351, 0.0023, 0.5976], ["C", 0.1675, 0.1676, 0.5984], ["C", 0.3366, 0.5022, 0.5976], ["C", 0.5023, 0.8349, 0.5982], ["C", 0.4998, 0.3345, 0.5976], ["C", 0.6694, 0.6679, 0.5984], ["C", 0.8361, 0.0019, 0.5992], ["C", 0.6682, 0.1683, 0.5996], ["C", 0.8344, 0.5008, 0.599], ["C", 0.0028, 0.8353, 0.5976], ["C", 0.0024, 0.3354, 0.5987], ["Si", 0.1672, 0.667, 0.5561], ["Si", 0.3335, 0.0003, 0.5557], ["Si", 0.1666, 0.1666, 0.5561], ["Si", 0.334, 0.5004, 0.5559], ["Si", 0.5004, 0.8335, 0.5561], ["Si", 0.4997, 0.3334, 0.5558], ["Si", 0.667, 0.6668, 0.5561], ["Si", 0.8339, 0.0004, 0.5565], ["Si", 0.667, 0.1669, 0.5565], ["Si", 0.8332, 0.4999, 0.5563], ["Si", 0.0004, 0.8338, 0.5557], ["Si", 0.0003, 0.3336, 0.5563], ["C", 0.1667, 0.5, 0.542], ["C", 0.3333, 0.8333, 0.542], ["C", 0.1667, 1.0, 0.542], ["C", 0.3333, 0.3333, 0.542], ["C", 0.5, 0.6667, 0.542], ["C", 0.5, 0.1667, 0.542], ["C", 0.6667, 0.5, 0.542], ["C", 0.8333, 0.8333, 0.542], ["C", 0.6667, 1.0, 0.542], ["C", 0.8333, 0.3333, 0.542], ["C", 0.0, 0.6667, 0.542], ["C", 0.0, 0.1667, 0.542], ["Si", 0.1667, 0.5, 0.4997], ["Si", 0.3333, 0.8333, 0.4997], ["Si", 0.1667, 1.0, 0.4997], ["Si", 0.3333, 0.3333, 0.4997], ["Si", 0.5, 0.6667, 0.4997], ["Si", 0.5, 0.1667, 0.4997], ["Si", 0.6667, 0.5, 0.4997], ["Si", 0.8333, 0.8333, 0.4997], ["Si", 0.6667, 1.0, 0.4997], ["Si", 0.8333, 0.3333, 0.4997], ["Si", 0.0, 0.6667, 0.4997], ["Si", 0.0, 0.1667, 0.4997], ["C", 0.1667, 0.6667, 0.4856], ["C", 0.3333, 0.0, 0.4856], ["C", 0.1667, 0.1667, 0.4856], ["C", 0.3333, 0.5, 0.4856], ["C", 0.5, 0.8333, 0.4856], ["C", 0.5, 0.3333, 0.4856], ["C", 0.6667, 0.6667, 0.4856], ["C", 0.8333, 0.0, 0.4856], ["C", 0.6667, 0.1667, 0.4856], ["C", 0.8333, 0.5, 0.4856], ["C", 0.0, 0.8333, 0.4856], ["C", 0.0, 0.3333, 0.4856], ["Si", 0.1667, 0.6667, 0.4434], ["Si", 0.3333, 0.0, 0.4434], ["Si", 0.1667, 0.1667, 0.4434], ["Si", 0.3333, 0.5, 0.4434], ["Si", 0.5, 0.8333, 0.4434], ["Si", 0.5, 0.3333, 0.4434], ["Si", 0.6667, 0.6667, 0.4434], ["Si", 0.8333, 0.0, 0.4434], ["Si", 0.6667, 0.1667, 0.4434], ["Si", 0.8333, 0.5, 0.4434], ["Si", 0.0, 0.8333, 0.4434], ["Si", 0.0, 0.3333, 0.4434], ["C", 1.0, 0.5, 0.4295], ["C", 0.1667, 0.8333, 0.4295], ["C", 0.0, 0.0, 0.4295], ["C", 0.1667, 0.3333, 0.4295], ["C", 0.3333, 0.6667, 0.4295], ["C", 0.3333, 0.1667, 0.4295], ["C", 0.5, 0.5, 0.4295], ["C", 0.6667, 0.8333, 0.4295], ["C", 0.5, 1.0, 0.4295], ["C", 0.6667, 0.3333, 0.4295], ["C", 0.8333, 0.6667, 0.4295], ["C", 0.8333, 0.1667, 0.4295], ["Si", 1.0, 0.5, 0.3872], ["Si", 0.1667, 0.8333, 0.3872], ["Si", 0.0, 0.0, 0.3872], ["Si", 0.1667, 0.3333, 0.3872], ["Si", 0.3333, 0.6667, 0.3872], ["Si", 0.3333, 0.1667, 0.3872], ["Si", 0.5, 0.5, 0.3872], ["Si", 0.6667, 0.8333, 0.3872], ["Si", 0.5, 1.0, 0.3872], ["Si", 0.6667, 0.3333, 0.3872], ["Si", 0.8333, 0.6667, 0.3872], ["Si", 0.8333, 0.1667, 0.3872], ["C", 0.1667, 0.6667, 0.3731], ["C", 0.3333, 0.0, 0.3731], ["C", 0.1667, 0.1667, 0.3731], ["C", 0.3333, 0.5, 0.3731], ["C", 0.5, 0.8333, 0.3731], ["C", 0.5, 0.3333, 0.3731], ["C", 0.6667, 0.6667, 0.3731], ["C", 0.8333, 0.0, 0.3731], ["C", 0.6667, 0.1667, 0.3731], ["C", 0.8333, 0.5, 0.3731], ["C", 0.0, 0.8333, 0.3731], ["C", 0.0, 0.3333, 0.3731], ["H", 0.1667, 0.6667, 0.3492], ["H", 0.3333, 0.0, 0.3492], ["H", 0.1667, 0.1667, 0.3492], ["H", 0.3333, 0.5, 0.3492], ["H", 0.5, 0.8333, 0.3492], ["H", 0.5, 0.3333, 0.3492], ["H", 0.6667, 0.6667, 0.3492], ["H", 0.8333, 0.0, 0.3492], ["H", 0.6667, 0.1667, 0.3492], ["H", 0.8333, 0.5, 0.3492], ["H", 0.0, 0.8333, 0.3492], ["H", 0.0, 0.3333, 0.3492], ["Si", 0.9945, 0.4982, 0.9987], ["Si", 0.1647, 0.8329, 1.0], ["Si", 0.9992, 0.9996, 0.9994], ["Si", 0.166, 0.3326, 0.0012], ["Si", 0.3341, 0.6642, 0.0006], ["Si", 0.3272, 0.1634, 0.0002], ["Si", 0.4964, 0.4992, 0.001], ["Si", 0.6672, 0.8333, 0.9994], ["Si", 0.4986, 0.9981, 0.9992], ["Si", 0.6587, 0.3266, 0.0012], ["Si", 0.8278, 0.6608, 0.999], ["Si", 0.8319, 0.1666, 0.9993], ["C", 0.165, 0.6653, 0.0128], ["C", 0.3315, 0.9983, 0.0137], ["C", 0.1632, 0.1647, 0.0144], ["C", 0.3315, 0.499, 0.0152], ["C", 0.4996, 0.832, 0.0136], ["C", 0.4945, 0.331, 0.0141], ["C", 0.6651, 0.6659, 0.0139], ["C", 0.833, 0.9997, 0.0133], ["C", 0.6644, 0.1636, 0.0143], ["C", 0.8288, 0.496, 0.0138], ["C", 0.9966, 0.8303, 0.0129], ["C", 0.9986, 0.3338, 0.0132], ["Si", 0.1663, 0.6663, 0.0558], ["Si", 0.3332, 0.9996, 0.056], ["Si", 0.1658, 0.1661, 0.0564], ["Si", 0.3332, 0.5, 0.0568], ["Si", 0.5002, 0.8332, 0.056], ["Si", 0.4987, 0.3328, 0.0563], ["Si", 0.6666, 0.6667, 0.0561], ["Si", 0.8334, 0.9999, 0.0558], ["Si", 0.6663, 0.1658, 0.0562], ["Si", 0.8326, 0.4992, 0.056], ["Si", 0.9991, 0.8327, 0.0557], ["Si", 0.9994, 0.3335, 0.0558], ["C", 0.1667, 0.5, 0.0702], ["C", 0.3333, 0.8333, 0.0702], ["C", 0.1667, 1.0, 0.0702], ["C", 0.3333, 0.3333, 0.0702], ["C", 0.5, 0.6667, 0.0702], ["C", 0.5, 0.1667, 0.0702], ["C", 0.6667, 0.5, 0.0702], ["C", 0.8333, 0.8333, 0.0702], ["C", 0.6667, 1.0, 0.0702], ["C", 0.8333, 0.3333, 0.0702], ["C", 0.0, 0.6667, 0.0702], ["C", 0.0, 0.1667, 0.0702], ["Si", 0.1667, 0.5, 0.1125], ["Si", 0.3333, 0.8333, 0.1125], ["Si", 0.1667, 1.0, 0.1125], ["Si", 0.3333, 0.3333, 0.1125], ["Si", 0.5, 0.6667, 0.1125], ["Si", 0.5, 0.1667, 0.1125], ["Si", 0.6667, 0.5, 0.1125], ["Si", 0.8333, 0.8333, 0.1125], ["Si", 0.6667, 1.0, 0.1125], ["Si", 0.8333, 0.3333, 0.1125], ["Si", 0.0, 0.6667, 0.1125], ["Si", 0.0, 0.1667, 0.1125], ["C", 0.1667, 0.6667, 0.1266], ["C", 0.3333, 0.0, 0.1266], ["C", 0.1667, 0.1667, 0.1266], ["C", 0.3333, 0.5, 0.1266], ["C", 0.5, 0.8333, 0.1266], ["C", 0.5, 0.3333, 0.1266], ["C", 0.6667, 0.6667, 0.1266], ["C", 0.8333, 0.0, 0.1266], ["C", 0.6667, 0.1667, 0.1266], ["C", 0.8333, 0.5, 0.1266], ["C", 0.0, 0.8333, 0.1266], ["C", 0.0, 0.3333, 0.1266], ["Si", 0.1667, 0.6667, 0.1687], ["Si", 0.3333, 0.0, 0.1687], ["Si", 0.1667, 0.1667, 0.1687], ["Si", 0.3333, 0.5, 0.1687], ["Si", 0.5, 0.8333, 0.1687], ["Si", 0.5, 0.3333, 0.1687], ["Si", 0.6667, 0.6667, 0.1687], ["Si", 0.8333, 0.0, 0.1687], ["Si", 0.6667, 0.1667, 0.1687], ["Si", 0.8333, 0.5, 0.1687], ["Si", 0.0, 0.8333, 0.1687], ["Si", 0.0, 0.3333, 0.1687], ["C", 1.0, 0.5, 0.1827], ["C", 0.1667, 0.8333, 0.1827], ["C", 0.0, 0.0, 0.1827], ["C", 0.1667, 0.3333, 0.1827], ["C", 0.3333, 0.6667, 0.1827], ["C", 0.3333, 0.1667, 0.1827], ["C", 0.5, 0.5, 0.1827], ["C", 0.6667, 0.8333, 0.1827], ["C", 0.5, 1.0, 0.1827], ["C", 0.6667, 0.3333, 0.1827], ["C", 0.8333, 0.6667, 0.1827], ["C", 0.8333, 0.1667, 0.1827], ["Si", 1.0, 0.5, 0.225], ["Si", 0.1667, 0.8333, 0.225], ["Si", 0.0, 0.0, 0.225], ["Si", 0.1667, 0.3333, 0.225], ["Si", 0.3333, 0.6667, 0.225], ["Si", 0.3333, 0.1667, 0.225], ["Si", 0.5, 0.5, 0.225], ["Si", 0.6667, 0.8333, 0.225], ["Si", 0.5, 1.0, 0.225], ["Si", 0.6667, 0.3333, 0.225], ["Si", 0.8333, 0.6667, 0.225], ["Si", 0.8333, 0.1667, 0.225], ["C", 0.1667, 0.6667, 0.2391], ["C", 0.3333, 0.0, 0.2391], ["C", 0.1667, 0.1667, 0.2391], ["C", 0.3333, 0.5, 0.2391], ["C", 0.5, 0.8333, 0.2391], ["C", 0.5, 0.3333, 0.2391], ["C", 0.6667, 0.6667, 0.2391], ["C", 0.8333, 0.0, 0.2391], ["C", 0.6667, 0.1667, 0.2391], ["C", 0.8333, 0.5, 0.2391], ["C", 0.0, 0.8333, 0.2391], ["C", 0.0, 0.3333, 0.2391], ["H", 0.1667, 0.6667, 0.263], ["H", 0.3333, 0.0, 0.263], ["H", 0.1667, 0.1667, 0.263], ["H", 0.3333, 0.5, 0.263], ["H", 0.5, 0.8333, 0.263], ["H", 0.5, 0.3333, 0.263], ["H", 0.6667, 0.6667, 0.263], ["H", 0.8333, 0.0, 0.263], ["H", 0.6667, 0.1667, 0.263], ["H", 0.8333, 0.5, 0.263], ["H", 0.0, 0.8333, 0.263], ["H", 0.0, 0.3333, 0.263], ["Mg", 0.1595, 0.179, 0.6745], ["Ti", 0.8648, 0.7199, 0.7383], ["Ti", 0.8838, 0.1898, 0.8106], ["O", 0.0468, 0.8597, 0.7485], ["Mg", 0.5087, 0.8389, 0.9383], ["O", 0.7811, 0.7843, 0.7613], ["Ti", 0.2097, 0.027, 0.8285], ["Ti", 0.3664, 0.9525, 0.8832], ["Mg", 0.0053, 0.0048, 0.7695], ["O", 0.1747, 0.5852, 0.857], ["O", 0.008, 0.0022, 0.9623], ["O", 0.175, 0.9835, 0.6955], ["O", 0.845, 0.1747, 0.6499], ["O", 0.947, 0.6528, 0.8643], ["O", 0.5477, 0.3804, 0.8618], ["O", 0.2442, 0.5957, 0.7994], ["Ti", 0.5171, 0.3461, 0.6772], ["O", 0.6675, 0.9926, 0.9134], ["O", 0.0179, 0.1978, 0.7046], ["O", 0.5036, 0.9952, 0.9628], ["O", 0.0308, 0.8894, 0.9103], ["O", 0.6658, 0.8289, 0.649], ["O", 0.3372, 0.167, 0.6489], ["O", 0.4981, 0.6626, 0.694], ["Ti", 0.2056, 0.8533, 0.7303], ["O", 0.0408, 0.2293, 0.8359], ["Ti", 0.9905, 0.549, 0.8422], ["O", 0.1925, 0.1293, 0.8599], ["Ti", 0.1633, 0.3531, 0.7326], ["O", 0.5113, 0.8543, 0.7544], ["O", 0.9266, 0.3879, 0.8041], ["O", 0.0451, 0.6993, 0.701], ["O", 0.4897, 0.5062, 0.9641], ["Ti", 0.3473, 0.5183, 0.6763], ["Ti", 0.6919, 0.3693, 0.735], ["O", 0.1617, 0.833, 0.9621], ["Mg", 0.6621, 0.9645, 0.8693], ["O", 0.4499, 0.7989, 0.8607], ["Ti", 0.0076, 0.8369, 0.6735], ["O", 0.525, 0.3461, 0.7549], ["O", 0.1877, 0.3436, 0.6482], ["Mg", 0.5354, 0.0234, 0.731], ["O", 0.4663, 0.6404, 0.9114], ["Mg", 0.6813, 0.8839, 0.7782], ["O", 0.0514, 0.9554, 0.8094], ["O", 0.6712, 0.8328, 0.9623], ["O", 0.8569, 0.7947, 0.7008], ["Mg", 0.1689, 0.6587, 0.9433], ["O", 0.8598, 0.3617, 0.7011], ["O", 0.3089, 0.787, 0.9102], ["Mg", 0.4661, 0.2488, 0.9344], ["Mg", 0.658, 0.664, 0.9422], ["Mg", 0.874, 0.7652, 0.8823], ["O", 0.5445, 0.0917, 0.8696], ["Mg", 0.6693, 0.148, 0.9391], ["O", 0.1986, 0.7007, 0.7515], ["Ti", 0.3532, 0.1981, 0.7647], ["O", 0.9885, 0.5111, 0.962], ["O", 0.0083, 0.5113, 0.6489], ["O", 0.5176, 0.7219, 0.8015], ["O", 0.1782, 0.4952, 0.6988], ["O", 0.8699, 0.0722, 0.7799], ["Mg", 0.6784, 0.679, 0.6743], ["O", 0.6565, 0.4783, 0.7018], ["Ti", 0.1538, 0.9782, 0.9385], ["Ti", 0.0262, 0.523, 0.6884], ["O", 0.8093, 0.6426, 0.9625], ["Ti", 0.5141, 0.5004, 0.8852], ["O", 0.8577, 0.5351, 0.7527], ["Ti", 0.3634, 0.6752, 0.7643], ["O", 0.4828, 0.176, 0.6969], ["O", 0.0014, 0.16, 0.9039], ["O", 0.7315, 0.0686, 0.8304], ["Ti", 0.3181, 0.4686, 0.9386], ["O", 0.3373, 0.658, 0.9633], ["O", 0.1875, 0.2007, 0.7539], ["O", 0.8299, 0.3674, 0.8573], ["O", 0.3307, 0.2, 0.8067], ["O", 0.8305, 0.1661, 0.9631], ["O", 0.8358, 0.9188, 0.8682], ["O", 0.679, 0.2121, 0.7474], ["O", 0.3389, 0.0248, 0.7523], ["Ti", 0.6544, 0.2917, 0.8718], ["O", 0.6437, 0.3134, 0.9648], ["Ti", 0.843, 0.1783, 0.6904], ["O", 0.3605, 0.8889, 0.7027], ["Mg", 0.8609, 0.0393, 0.9356], ["O", 0.1725, 0.8506, 0.6483], ["O", 0.3918, 0.3704, 0.9134], ["Ti", 0.0162, 0.535, 0.7769], ["O", 0.1866, 0.3445, 0.9647], ["O", 0.6436, 0.3393, 0.6488], ["O", 0.0158, 0.9958, 0.6498], ["O", 0.6773, 0.0249, 0.7006], ["O", 0.3454, 0.6625, 0.6487], ["Mg", 0.2616, 0.3119, 0.8355], ["Ti", 0.3037, 0.6359, 0.888], ["O", 0.6936, 0.6107, 0.9018], ["Ti", 0.3818, 0.6626, 0.8288], ["O", 0.1889, 0.5027, 0.9163], ["Mg", 0.5235, 0.8491, 0.6747], ["O", 0.33, 0.0546, 0.9119], ["O", 0.479, 0.9867, 0.6487], ["O", 0.6703, 0.31, 0.9123], ["O", 0.2548, 0.9079, 0.8514], ["O", 0.053, 0.3948, 0.7537], ["O", 0.0318, 0.6552, 0.8064], ["O", 0.5056, 0.5001, 0.6492], ["O", 0.3837, 0.5142, 0.8542], ["Mg", 0.8038, 0.4737, 0.9426], ["O", 0.3395, 0.3494, 0.6942], ["Ti", 0.002, 0.0947, 0.8691], ["Ti", 0.3497, 0.0154, 0.6743], ["O", 0.3398, 0.5146, 0.747], ["O", 0.3119, 0.1517, 0.9637], ["O", 0.852, 0.6909, 0.6486]]}, "definitions": "The barrier for holes is the channel's valence edge less the insulator's, and that for electrons is the insulator's conduction edge less the channel's. By our own rule, the glass's valence edge passes over one filled level for every 20 anions, which in oxides usually puts it 0.2 to 0.7 eV under the highest, and with nitrogen can put it further. Its conduction edge passes over up to as many empty levels that are spread over fewer than ten atoms.", "run_times": ["r²SCAN and HSE06 on the channel's crystal (8 atoms): 8 s on 16 vCPUs (Intel Xeon).", "melt, quench and vibrations of the glass with PET-MAD, 6 runs (112 atoms): 1,407 to 3,600 s each on 4 vCPUs (AMD EPYC, Intel Xeon).", "r²SCAN relaxation of the glass in the DFT code, 6 runs (112 atoms): 219 to 742 s each on 16 vCPUs (AMD EPYC, Intel Xeon).", "levels of the glass in the DFT code, once with HSE06 and twice with dielectric-dependent PBE0, 6 runs (112 atoms): 302 to 437 s each on 16 vCPUs (AMD EPYC).", "melt and quench of the insulator on the channel with PET-MAD, 10 runs (284 atoms): 1,394 to 3,606 s each on 16 vCPUs (AMD EPYC).", "r²SCAN relaxation of the stack in the DFT code, 10 runs (380 atoms): 196 to 665 s each on 16 vCPUs (AMD EPYC, Intel Xeon)."]}